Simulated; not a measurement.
{"formula": "MnVS3", "space_group": "P2_1/m", "property": "phonon spectrum", "method": {"name": "harmonic phonons by finite displacements in r²SCAN", "program": "Our DFT code for the forces and phonopy 4.13 for the interpolation, with our own scripts for the force constants and sums", "known_error": "In our tests of r²SCAN, 11 of 136 crystals with a measured structure had an imaginary mode, and in 7 crystals whose lowest mode was at 20i to 73i cm⁻¹, VASP's lay within 9 cm⁻¹ of it."}, "notes": ["The electrons are smeared by 0.15 eV, which weakens any anomaly that comes from the Fermi surface.", "The zone's boundary is listed only where a wave doubles the cell.", "r²SCAN can invent an imaginary mode in a magnetic metal: in our test it gave a stable ferromagnet (hcp Co) a large one, in two programs.", "The k-points can move a metal's low modes far: in our tests a denser mesh raised one by half in one metal, and made a large imaginary one real in another.", "A negative frequency is an imaginary one.", "Wavevectors q are in the reciprocal axes of the conventional cell.", "The remaining notes are on the crystal's structure and ground state.", "Without a U, r²SCAN can turn an insulating sulfide or selenide with moments into a metal, as r²SCAN did GaV₄S₈ in our tests, though most such metals had no gap in HSE06 either.", "r²SCAN can give a metal moments that are too large, or that the real one lacks, and can choose the wrong order."], "caution": "Some of these results are doubtful; see the notes after them.", "values": {"has_imaginary_modes": null, "highest_frequency_cm-1": 404, "optical_frequencies_at_gamma_cm-1": [81, 93, 118, 121, 142, 143, 160, 162, 186, 215, 222, 224, 245, 249, 251, 255, 257, 262, 265, 272, 278, 282, 301, 318, 333, 374, 394], "frequencies_at_zone_boundary_cm-1": {"q = (0, 0, 1/2)": [9, 54, 59, 74, 100, 105, 112, 140, 142, 146, 162, 201, 211, 212, 217, 245, 247, 260, 261, 261, 264, 267, 267, 275, 285, 303, 318, 330, 373, 396], "q = (1/2, 0, 0)": [21, 70, 70, 104, 104, 109, 129, 131, 140, 151, 167, 191, 198, 225, 226, 237, 246, 248, 255, 257, 260, 266, 268, 278, 288, 306, 318, 321, 361, 404], "q = (1/2, 0, 1/2)": [54, 56, 93, 104, 106, 109, 115, 120, 122, 155, 177, 209, 212, 219, 223, 229, 235, 252, 253, 254, 258, 267, 268, 279, 287, 303, 320, 324, 360, 404], "q = (1/2, 1/2, 0)": [111, 111, 127, 127, 132, 132, 145, 145, 157, 157, 184, 184, 204, 204, 234, 234, 249, 249, 271, 271, 278, 278, 285, 285, 307, 307, 315, 315, 385, 385], "q = (0, 1/2, 1/2)": [112, 112, 120, 120, 139, 139, 151, 151, 162, 162, 186, 186, 202, 202, 228, 228, 246, 246, 270, 270, 279, 279, 287, 287, 293, 293, 317, 317, 385, 385], "q = (0, 1/2, 0)": [116, 116, 128, 128, 135, 135, 143, 143, 175, 175, 183, 183, 197, 197, 229, 229, 253, 253, 265, 265, 272, 272, 287, 287, 298, 298, 319, 319, 383, 383], "q = (1/2, 1/2, 1/2)": [118, 118, 123, 123, 132, 132, 138, 138, 173, 173, 182, 182, 204, 204, 236, 236, 251, 251, 259, 259, 280, 280, 282, 282, 312, 312, 317, 317, 382, 382]}, "dispersion_cm-1": {"(ζ, 0, 0)": {"ζ = 0": [0, 0, 0, 81, 93, 118, 121, 142, 143, 160, 162, 186, 215, 222, 224, 245, 249, 251, 255, 257, 262, 265, 272, 278, 282, 301, 318, 333, 374, 394], "ζ = 5/24*": [-18, 39, 60, 85, 96, 112, 124, 143, 145, 147, 164, 189, 211, 224, 229, 241, 244, 251, 255, 257, 259, 265, 271, 278, 283, 303, 317, 330, 368, 399], "ζ = 1/4*": [-18, 46, 70, 83, 99, 110, 126, 139, 146, 147, 165, 190, 209, 225, 230, 239, 244, 251, 255, 257, 259, 265, 270, 279, 283, 304, 317, 329, 366, 400], "ζ = 1/2": [21, 70, 70, 104, 104, 109, 129, 131, 140, 151, 167, 191, 198, 225, 226, 237, 246, 248, 255, 257, 260, 266, 268, 278, 288, 306, 318, 321, 361, 404]}, "(0, ζ, 0)": {"ζ = 0": [0, 0, 0, 81, 93, 118, 121, 142, 143, 160, 162, 186, 215, 222, 224, 245, 249, 251, 255, 257, 262, 265, 272, 278, 282, 301, 318, 333, 374, 394], "ζ = 1/4*": [56, 73, 113, 118, 122, 129, 135, 140, 146, 156, 199, 201, 205, 220, 236, 237, 240, 246, 249, 263, 269, 276, 280, 280, 287, 295, 314, 325, 375, 389], "ζ = 1/2": [116, 116, 128, 128, 135, 135, 143, 143, 175, 175, 183, 183, 197, 197, 229, 229, 253, 253, 265, 265, 272, 272, 287, 287, 298, 298, 319, 319, 383, 383]}, "(0, 0, ζ)": {"ζ = 0": [0, 0, 0, 81, 93, 118, 121, 142, 143, 160, 162, 186, 215, 222, 224, 245, 249, 251, 255, 257, 262, 265, 272, 278, 282, 301, 318, 333, 374, 394], "ζ = 1/4*": [3, 31, 56, 68, 96, 101, 133, 138, 142, 150, 165, 192, 215, 216, 219, 244, 246, 257, 259, 261, 263, 264, 270, 277, 283, 302, 318, 332, 373, 395], "ζ = 1/2": [9, 54, 59, 74, 100, 105, 112, 140, 142, 146, 162, 201, 211, 212, 217, 245, 247, 260, 261, 261, 264, 267, 267, 275, 285, 303, 318, 330, 373, 396]}}, "density_of_states": {"bin_width_cm-1": 25, "percent_of_modes": [0, 1, 2, 4, 10, 12, 5, 5, 8, 12, 14, 11, 8, 1, 2, 4, 0], "percent_imaginary": 0.1}, "mean_frequency_cm-1": null, "zero_point_energy_meV_per_atom": null, "vibrational_entropy_J_per_K_mol_atoms": null, "isochoric_heat_capacity_J_per_K_mol_atoms": null}, "structure": {"cell": {"a": 6.057, "b": 3.519, "c": 8.457, "beta": 102.9}, "sites": [["Mn", "2e", 0.2234, 0.25, 0.4828], ["V", "2e", 0.3869, 0.25, 0.8535], ["S", "2e", 0.5291, 0.25, 0.3377], ["S", "2e", 0.7487, 0.25, 1.0046], ["S", "2e", 0.996, 0.25, 0.6733]], "relaxed_in": "r²SCAN", "starting_structure": "a calculated one from the Alexandria database"}, "ground_state": {"method": "r²SCAN", "program": "our DFT code", "energy_above_hull_meV_per_atom": 39, "magnetic_order": "antiferromagnetic"}, "notes_on_the_results": {"notes": ["The force constants are from frozen waves at 8 distinct wavevectors, on a superlattice that is at least 7 Å across. The softest waves were calculated again with more k-points. One more wave was calculated, where the interpolation was imaginary.", "It isn't settled whether any mode is imaginary. The lowest calculated mode is 26i cm⁻¹ at q = (1/5, 0, 1/5). That mode's stiffness is within the calculation's noise of zero. It has 53% of its kinetic energy on S, 31% on V and 16% on Mn, and moves the atoms mostly along b.", "The sums over the modes don't count as values, since they need every mode to be real, which is in doubt. With every imaginary mode taken as a real one of the same size, the sums over the zone give a mean frequency of 219 cm⁻¹, a zero-point energy of 40.7 meV per atom, and at 298 K an entropy of 27.2 and a heat capacity of 22.5 J/(K·mol of atoms). The lowest gap in the spectrum runs from 333 to 360 cm⁻¹.", "The forces are those of its calculated antiferromagnetic order at 0 K.", "The dispersion's lines are in the reciprocal axes of the conventional cell, and run from Γ up to the wave that doubles the primitive cell. A point with * is interpolated, which is least sure for the lowest branches, and can make a real mode imaginary. On a superlattice under 10 Å across, a low mode with * can be off by half or more, as one was in our test of HfVGe. Here the interpolation may well make the lowest modes too soft."]}, "run_times": {"this_property": ["Our DFT code, r²SCAN single point, 115 runs (spin-polarised): from 26 s (20 atoms, 192 k-points) to 7.5 min (100 atoms, 44 k-points) on 16 vCPUs (AMD EPYC), summing to 4.3 h.", "phonopy, phonon spectrum and thermal properties from given force constants (10 atoms): 2 s on 4 vCPUs (Intel Xeon).", "phonopy, phonon density of states from given force constants (10 atoms): 2 s on 4 vCPUs (AMD EPYC).", "phonopy, phonon dispersion from given force constants (10 atoms): 2 s on 4 vCPUs (AMD EPYC).", "Together these used 69 vCPU-hours."]}}